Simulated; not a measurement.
{"formula": "AgCu2PS4", "space_group": "I-42m", "property": "dielectric response", "method": {"name": "r²SCAN perturbation theory, at 0 K", "program": "dft"}, "notes": ["Our six compounds of Cu had electronic permittivities 15 to 38% too high.", "The indices and the reflectance, at normal incidence, hold well below the gap and above the vibrations, and the polarisability is by Clausius and Mossotti's relation. A single permittivity is a mean over directions, and the single index and the reflectance follow from the mean electronic permittivity. The principal indices are listed lowest first, and the birefringence is their spread.", "Tensors have x along a and y in the plane of a and b, and a Born tensor is that of the atom at its site's listed position, with a row for each direction of the field.", "The listed frequencies are harmonic, at Γ and transverse, with each degenerate set given once. Stability away from Γ wasn't calculated.", "The static permittivity is for a cell that keeps its shape, so it leaves out any part from a piezoelectric strain.", "The remaining notes are on the crystal's structure and ground state.", "r²SCAN puts Cu's and Ag's filled d levels too high, so such a compound's gap is typically 0.6 to 1.1 eV too narrow, and can close."], "caution": "Some of these results are doubtful; see the notes after them.", "values": {"static_permittivity": 9.97, "electronic_permittivity": 8.01, "ionic_permittivity": 1.96, "refractive_index": 2.83, "principal_refractive_indices": [2.829, 2.832, 2.832], "birefringence": 0.003, "reflectance_below_the_gap": 0.228, "electronic_polarisability_Å3_per_formula_unit": 24.6, "static_permittivity_tensor": [[10.0, 0, 0], [0, 10.0, 0], [0, 0, 9.84]], "electronic_permittivity_tensor": [[8.02, 0, 0], [0, 8.02, 0], [0, 0, 8.0]], "born_charges_e": [{"site": "Ag", "mean": 1.04, "tensor": [[1.21, 0, 0], [0, 1.21, 0], [0, 0, 0.69]]}, {"site": "Cu", "mean": 0.76, "tensor": [[0.76, -0.29, 0], [0.29, 0.76, 0], [0, 0, 0.75]]}, {"site": "P", "mean": 3.2, "tensor": [[3.01, 0, 0], [0, 3.01, 0], [0, 0, 3.58]]}, {"site": "S", "mean": -1.44, "tensor": [[-1.43, -0.63, 0.43], [-0.63, -1.43, 0.43], [0.54, 0.54, -1.44]]}], "infrared_active_frequencies_cm-1": [35, 69, 113, 162, 164, 241, 283, 290, 473, 476], "permittivity_that_each_adds": [0.17, 0.0, 0.02, 0.24, 0.48, 0.01, 0.04, 0.12, 0.54, 0.34], "other_optical_frequencies_cm-1": [80, 272, 275, 305, 381], "highest_polar_longitudinal_frequency_cm-1": 506}, "structure": {"cell": {"a": 5.503, "c": 9.73}, "sites": [["Ag", "2a", 0, 0, 0], ["Cu", "4d", 0, 0.5, 0.25], ["P", "2b", 0, 0, 0.5], ["S", "8i", 0.2139, 0.2139, 0.3722]], "relaxed_in": "r²SCAN", "starting_structure": "a calculated one from the Alexandria database"}, "ground_state": {"method": "r²SCAN", "program": "dft", "energy_above_hull_meV_per_atom": 0, "magnetic_order": "none"}, "notes_on_the_results": {"notes": ["The k-mesh may be coarse for the vibrations. It wasn't refined further, since a small error in their forces would change the static permittivity by under 4%.", "Of the 1.96 that the ions add to the mean permittivity, 0.54 comes from the vibration at 473 cm⁻¹ (kinetic energy 60% P and 40% S), 0.48 from that at 164 cm⁻¹ (43% S, 23% Cu, 17% P and 17% Ag) and 0.34 from that at 476 cm⁻¹ (62% P and 37% S). The lowest vibration that adds 0.1 or more is at 35 cm⁻¹ (48% Ag, 34% Cu and 17% S), and adds 0.17. The polar vibrations' mean frequency, weighted by what each adds and taken over inverse squares, is 106 cm⁻¹.", "The lowest optical vibration's kinetic energy is 48% Ag, 34% Cu and 17% S, and the highest one's 62% P and 37% S."], "on_the_method": {"known_error": "In our tests against measurements, in r²SCAN, electronic permittivities over 5, in transition metals' compounds, were typically 16% too high (12 crystals), and static ones under 20 in those compounds were 13% off (10, mostly measured at room temperature)."}}, "run_times": {"this_property": ["r²SCAN DFPT Γ-point phonons, permittivity and Born charges with their ground state (8 atoms, 5×5×5 k-mesh, further k-points of its own for the field's response): 34 s on 16 vCPUs (AMD EPYC)."]}}